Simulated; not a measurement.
{"formula": "YCo2In", "space_group": "Pmma", "property": "electric field gradients and quadrupole couplings", "method": {"name": "r²SCAN", "program": "dft", "known_error": "In our tests on 74 crystals, none a known magnet or with a U, 83 quadrupole couplings lay typically 10% from the measured ones, but small ones can be far off, and in four salts with nearly degenerate d orbitals Fe's Mössbauer splittings were mostly 1.6 to 3 times too large."}, "notes": ["The gradients are for atoms at rest. Vzz is the tensor's principal value of largest size. A coupling is the size of eQVzz/h, for the isotope's tabulated quadrupole moment Q (Stone, IAEA, INDC(NDS)-0833, 2021). A site's number counts its element's sites in the structure's order.", "Spin–orbit coupling is left out, which can move the gradients at and beside In. In our tests it moved some heavy elements' by next to nothing, and Bi's in Bi₂Se₃ by over half.", "The gradients are those of the magnetic state, whose order, uneven filling of the orbitals or slight distortion can give a site a gradient or an asymmetry that the structure's symmetry forbids. Where it makes a site's atoms differ, the largest is given. An NQR line leaves out the hyperfine field of that order, which would split it.", "The remaining notes are on the crystal's structure and ground state.", "r²SCAN puts the magnetic metals Cr, Fe and Co too low in energy beside many of their compounds, so one that has been made can seem unstable, most of all where that element is among its competing phases.", "r²SCAN can give a metal moments that are too large, or that the real one lacks, and can choose the wrong order."], "caution": "Some of these results are doubtful; see the notes after them.", "structure": {"cell": {"a": 4.981, "b": 4.001, "c": 7.289}, "sites": [["Y", "2e", 0.25, 0, 0.2918], ["Co", "2b", 0, 0.5, 0], ["Co", "2e", 0.25, 0, 0.9178], ["In", "2f", 0.25, 0.5, 0.6495]], "relaxed_in": "r²SCAN", "starting_structure": "a calculated one from the Materials Project"}, "values": {"sites": {"Y": {"Vzz_1e21_V_per_m2": 4.69, "asymmetry": 0.7}, "Co1": {"Vzz_1e21_V_per_m2": 5.94, "asymmetry": 0.45, "isotope": "59Co", "quadrupole_coupling_size_MHz": 60.4, "highest_NQR_line_MHz": 12.7}, "Co2": {"Vzz_1e21_V_per_m2": -1.74, "asymmetry": 0.75, "isotope": "59Co", "quadrupole_coupling_size_MHz": 17.7, "highest_NQR_line_MHz": 3.56}, "In": {"Vzz_1e21_V_per_m2": 5.05, "asymmetry": 0.09, "Vzz_axis": "along a", "isotope": "115In", "quadrupole_coupling_size_MHz": 94.3, "highest_NQR_line_MHz": 15.7}}}, "ground_state": {"method": "r²SCAN", "program": "dft", "energy_above_hull_meV_per_atom": 21, "magnetic_order": "antiferromagnetic", "kind_of_order_is_decided_in_this_method": false}, "notes_on_the_results": {"notes": ["By Löwdin's projections, In's p orbital along the axis of Vzz holds 0.80 electrons, and the two across it 0.88 each on average. These counts move charge from anions to cations, so they compare only between sites with like neighbours, and to about 0.03 electron. So small an imbalance says little about the gradient.", "At Y, Co1 and Co2, a coarser mesh of k-points may change the gradient by up to a quarter, or by 0.04 × 10²¹ V/m² where it is small.", "The remaining notes are on the crystal's structure and ground state.", "The magnetic order is undecided, since the lowest states are too close to rank with confidence."]}, "run_times": {"this_property": ["r²SCAN single point with electric field gradients, 2 runs (16 atoms, spin-polarised): 63 s (324 k-points) and 1.8 min (594 k-points) on 16 vCPUs (AMD EPYC).", "r²SCAN single point (16 atoms, 288 k-points, spin-polarised): 50 s on 16 vCPUs (AMD EPYC).", "Together these used 58 vCPU-minutes."]}}